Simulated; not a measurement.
{"formula": "YAuGe", "space_group": "P6_3mc", "property": "relaxed structure and ground state", "method": {"name": "PBE+D3", "program": "dft", "in_general": "The crystal is relaxed with density functional theory in a plane-wave PAW code, using PBE+D3, with spin. That is PBE, a GGA functional, with the D3(BJ) correction for dispersion forces. DFT starts from a learned potential's guess (PET-MAD or PET-OMat) where that lies near the starting structure, and from the starting structure too where the guess goes far. A few collinear magnetic orders are tried wherever a moment survives, and the relaxation keeps the starting symmetry unless such an order lowers it. All this is at 0 K, for perfectly ordered crystals, without zero-point energy, spin–orbit coupling or a Hubbard U."}, "values": {"volume_Å3_per_atom": 20.41, "density_g_per_cm3": 9.72, "formation_energy_eV_per_atom": -0.89, "band_gap_eV": 0.0, "magnetic_order": "none"}, "structure": {"cell": {"a": 4.432, "c": 7.2}, "sites": [["Y", "2a", 0, 0, 0], ["Au", "2b", "1/3", "2/3", 0.213], ["Ge", "2b", "1/3", "2/3", 0.793]], "relaxed_in": "PBE+D3", "starting_structure": "a measured one from the Crystallography Open Database", "before_relaxation": {"space_group": "P6_3mc", "cell": {"a": 4.41, "c": 7.309}, "sites": [["Y", "2a", 0, 0, 0], ["Au", "2b", "1/3", "2/3", 0.2159], ["Ge", "2b", "1/3", "2/3", 0.7909]]}}, "measured": ["Measured at an unlisted temperature: a = 4.410 Å and c = 7.309 Å (Schnelle et al., Journal of Physics Condensed Matter, 1997; COD 1510171). The relaxed volume is 0.5% smaller. In the measured cell, the relaxed fractional coordinates put every atom within 0.02 Å of its measured place."], "notes_on_the_results": {"notes": ["Relaxed YAuGe: space group P6_3mc, 6 atoms in the primitive cell, 20.41 Å³ per atom, 9.72 g/cm³", "Neighbours: Y has 6 Ge (3 at 2.96 and 3 at 3.32 Å), 6 Au (3 at 2.98 and 3 at 3.29 Å) and 2 Y at 3.60 Å. Au has 4 Ge (3 at 2.62 and 1 at 3.02 Å) and 6 Y (3 at 2.98 and 3 at 3.29 Å). Ge has 4 Au (3 at 2.62 and 1 at 3.02 Å) and 6 Y (3 at 2.96 and 3 at 3.32 Å).", "Formation energy: −0.890 eV per atom, from hcp Y (space group P6_3/mmc), fcc Au (space group Fm-3m) and Ge (space group Fd-3m).", "Magnetism: no moments. No lower state came from starting with parallel spins.", "Band gap (PBE+D3): none, as the valence and conduction bands overlap, by at least 0.54 eV. The density of states at the Fermi level, averaged over about 0.1 eV, is 0.14 per eV per atom."]}, "run_times": {"this_calculation": ["PBE+D3 single point, 5 runs (6 atoms): from 9 s (320 k-points, light settings) to 16 s (847 k-points) on 4 vCPUs (Intel Xeon), summing to 61 s.", "PBE+D3 relaxation (6 atoms, 405 k-points, 7 steps): 25 s on 4 vCPUs (Intel Xeon).", "PBE+D3 single point with band energies, 3 runs (6 atoms, 486 k-points): from 13 s (bands at 13 k-points) to 35 s (bands at 470 k-points) on 4 vCPUs (Intel Xeon), summing to 75 s.", "s-dftd3, D3 dispersion energies at several volumes (6 atoms): 1 s on 4 vCPUs (Intel Xeon).", "Together these used 11 vCPU-minutes."]}}